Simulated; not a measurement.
{"formula": "CoSbF5", "space_group": "C2/c", "property": "electronic permittivity and Born charges", "method": {"name": "HSE06 perturbation theory, with the ions held, on the structure from r²SCAN+U (U = 2.3 eV on Co), in its magnetic order", "program": "dft", "known_error": "In our tests of HSE06 on 15 magnetic insulators, beside four in which it gave no value or didn't finish, the electronic permittivity was typically 6% from the measured one, and no crystal's mean error was much over 10%, except in two compounds of Eu, whose values were 20 and 51% too high."}, "notes": ["The indices and the reflectance, at normal incidence, hold well below the gap and above the vibrations, and the polarisability is by Clausius and Mossotti's relation. A single permittivity is a mean over directions, and the single index and the reflectance follow from the mean electronic permittivity. The principal indices are listed lowest first, and the birefringence is their spread.", "Tensors have x along a and y in the plane of a and b, and a Born tensor is that of the atom at its site's listed position, with a row for each direction of the field. An element's sites are numbered in the structure's order.", "The values leave out spin–orbit coupling.", "The remaining notes are on the crystal's structure and ground state.", "In our tests on five chlorides and bromides, the gap in r²SCAN with a U was up to 1.5 eV too narrow. We have tested no fluoride, whose gap may be several eV too narrow.", "r²SCAN+U can choose the wrong magnetic order, or give one to a crystal that really has none."], "caution": "Some of these results are doubtful; see the notes after them.", "values": {"electronic_permittivity": 2.7, "refractive_index": 1.64, "principal_refractive_indices": [1.59, 1.636, 1.706], "birefringence": 0.115, "reflectance_below_the_gap": 0.059, "electronic_polarisability_Å3_per_formula_unit": 8.11, "electronic_permittivity_tensor": [[2.68, 0, 0.02], [0, 2.53, 0], [0.02, 0, 2.91]], "born_charges_e": [{"site": "Co", "mean": 2.41, "tensor": [[2.49, -0.27, -0.08], [0.1, 2.22, 0.05], [0.25, -0.08, 2.51]]}, {"site": "Sb", "mean": 3.78, "tensor": [[3.37, 0, 0.49], [0, 3.33, 0], [0.35, 0, 4.64]]}, {"site": "F1", "mean": -1.18, "tensor": [[-0.88, 0, 0.17], [0, -0.97, 0], [0.12, 0, -1.69]]}, {"site": "F2", "mean": -1.14, "tensor": [[-0.8, 0.51, 0.21], [0.27, -1.66, -0.49], [0.16, -0.62, -0.95]]}, {"site": "F3", "mean": -1.36, "tensor": [[-1.69, 0.09, -0.5], [0.03, -0.63, -0.11], [-0.53, 0.08, -1.78]]}]}, "structure": {"cell": {"a": 6.971, "b": 7.317, "c": 7.425, "beta": 98.25}, "sites": [["Co", "4a", 0, 0, 0], ["Sb", "4e", 0, 0.455, 0.25], ["F", "4e", 0, 0.9097, 0.25], ["F", "8f", 0.1166, 0.25, 0.1313], ["F", "8f", 0.2137, 0.4264, 0.4847]], "relaxed_in": "r²SCAN+U (U = 2.3 eV on Co)", "starting_structure": "a calculated one from the Alexandria database"}, "ground_state": {"method": "r²SCAN+U", "program": "dft", "energy_above_hull_meV_per_atom": 68, "magnetic_order": "antiferromagnetic"}, "notes_on_the_results": {"notes": ["The structure's stability wasn't tested in HSE06. In r²SCAN+U a vibration at Γ is imaginary, at 38i cm⁻¹."]}, "run_times": {"this_property": ["HSE06 single point (14 atoms, 16 k-points, spin-polarised): 3.4 min on 16 vCPUs (Intel Xeon).", "HSE06 DFPT permittivity and Born charges with their ground state (14 atoms, 16 k-points, further k-points of its own for the field's response, spin-polarised): 3.2 min on 16 vCPUs (AMD EPYC).", "Together these used 1.7 vCPU-hours."]}}